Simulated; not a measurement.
{"material": "amorphous SiO₂/largely crystalline HfO₂ with an oxide layer of 75% Sn and 25% Ga", "family": "dipole layers between amorphous silica and largely crystalline hafnia", "design": {"dopant": "Sn", "codopant": "Ga", "share": 25}, "added_cations_1e14_per_cm2": {"Ga": 1.81, "Sn": 5.44}, "method": "Learned potentials made this structure. NEP89 quenched the two films, and PET-MAD relaxed them, and then, with every mass set to 25 u, melted the middle of the stack at 5000 K, held it at 3200 K for 4.5 ps, cooled it to 1400 K in 9 ps and then to 100 K, and relaxed it. r²SCAN at 500 eV (PAW, Γ point, dipole correction) then relaxed it for up to 12 steps, towards 0.12 eV/Å. Atoms tagged 0 stayed where the potentials put them, and those tagged 2 moved as one body. The undoped stacks' and crystalline oxides' values were calculated beforehand in the DFT code, with the same PAW files. A threshold shift is the vacuum step of a blank, which is the same stack with a layer of HfO₂, less this stack's.", "check_against_measurements": "This method missed its check: for six elements, differences between mean shifts were 0.32 V off, where 0.25 was allowed and predicting no change gives 0.44. That supports a large change's direction, and not its size. The other quantities are unchecked. No measured shift was compared for Ga. No measured shift was compared for Sn.", "limits": "There is no silicon channel, gate metal or fixed charge, and the layer was put at the interface by hand. The potentials have no explicit long-range electrostatics. PET-MAD's energies favour large dipoles more than r²SCAN's do, so it probably exaggerates differences between layers. The slab's free faces can set its gap. The melt's height is fixed by an assumed volume for each oxide, which the added thickness mostly repeats.", "note": "This is one small glass. Its step scatters from glass to glass by 0.6 to 1.2 V, depending on the layer, so only the mean of many is a prediction. A state's shares are as the DFT code divides it among the atoms, and another division would give other shares.", "zero_of_the_shifts": "The blank only adds HfO₂ to HfO₂, which should shift nothing, yet its vacuum step lies 0.26 ± 0.05 V from that of the stack with no layer, for an unknown cause. So the zero of these shifts is unsure by about that much, and those from the blank were mostly more negative than the measured ones.", "threshold_shift_of_all_cells_V": {"mean": 0.114, "standard_error": 0.069, "cells": 120, "mean_from_the_stack_with_no_layer": 0.375}, "r2SCAN": {"vacuum_step_hafnia_less_silica_eV": -1.914, "slab_gap_eV": 2.409, "highest_filled_state_shares": {"Si": 0.0, "O": 0.95, "Hf": 0.04, "Sn": 0.0, "Ga": 0.01}, "lowest_empty_state_shares": {"Si": 0.04, "O": 0.6, "Hf": 0.03, "Sn": 0.33, "Ga": 0.01}, "threshold_shift_V": 0.22, "largest_force_left_eV_per_angstrom": 0.085, "dopants": {"Ga": {"effective_coordination_number": 4.42, "oxygen_bond_angstrom": 1.894, "share_of_its_oxygens_on_Si": 0.29, "share_of_its_oxygens_on_Hf": 0.86}, "Sn": {"effective_coordination_number": 4.83, "oxygen_bond_angstrom": 2.013, "share_of_its_oxygens_on_Si": 0.64, "share_of_its_oxygens_on_Hf": 0.41}}, "Si_O_Si_bridges": 38, "oxygens_on_one_Si": 21, "O_O_bonds": 0}, "structure_from_the_learned_potentials": {"cell_angstrom": [10.5, 10.5, 29.0], "elements": "Si O O O O O Si O O O O O Si Si O Si O O O Si O O O Si O Si Si Si O O Si Si O Si Si Si O O O Si Si O Si O O Si O O O O O Si O Si O O O O Si O Si O Si O O O O O O O O O O O O O O O Hf Hf O O O O O Hf Hf Hf Hf O O O O O O O Hf O Hf Hf O Hf O Hf Hf O O O O O Hf O O O O O O Hf O O O Hf O O Hf Hf O Hf O O Hf O Hf Hf O Hf O O O O O O Hf Hf O O O O Sn O O O Sn O O O O Sn O Ga Sn Ga Sn Sn O O O", "tags": "11011111001111111000010010000111011000100000100000101010101000101110011111122212122121211121221121222221222111211212211212111112221221221112221111111111111111111111111", "positions_angstrom": [[9.801, 2.57, 11.443], [2.182, 3.035, 14.458], [5.498, 1.942, 7.645], [4.634, 9.69, 11.162], [8.376, 1.961, 11.958], [3.75, 1.378, 9.698], [2.529, 6.85, 9.254], [1.521, 7.347, 15.366], [8.62, 5.064, 6.545], [3.021, 6.167, 7.851], [3.387, 1.063, 12.238], [6.98, 3.856, 10.852], [4.871, 8.332, 10.29], [6.868, 2.531, 11.792], [10.137, 2.575, 15.251], [7.255, 6.08, 13.123], [3.494, 8.137, 9.497], [2.45, 4.68, 5.642], [6.457, 4.384, 7.874], [3.416, 8.642, 6.106], [3.221, 0.674, 7.285], [8.24, 5.634, 9.143], [1.993, 8.897, 6.902], [6.089, 3.212, 6.822], [9.563, 4.133, 11.04], [8.752, 9.887, 7.167], [2.376, 6.126, 6.336], [6.188, 8.374, 7.657], [5.011, 3.895, 5.819], [4.609, 3.576, 15.142], [0.805, 2.198, 14.225], [4.465, 0.773, 10.991], [9.232, 0.253, 5.867], [8.2, 4.947, 10.61], [2.153, 7.533, 13.88], [0.744, 7.982, 7.428], [3.233, 3.182, 7.637], [9.786, 8.64, 7.339], [1.05, 7.493, 8.956], [7.53, 5.58, 7.661], [8.826, 3.444, 6.446], [0.48, 1.343, 7.485], [0.002, 1.269, 5.925], [3.533, 9.895, 5.075], [2.665, 5.838, 10.467], [3.462, 3.5, 6.038], [7.404, 2.807, 5.975], [4.726, 8.61, 7.039], [8.807, 0.345, 8.486], [3.287, 2.171, 5.131], [6.14, 2.71, 13.253], [3.953, 1.818, 8.186], [8.024, 4.891, 13.971], [2.821, 0.724, 5.678], [4.045, 0.949, 14.646], [9.991, 2.781, 5.518], [5.916, 1.43, 11.096], [9.069, 2.975, 7.988], [6.89, 8.351, 15.038], [6.768, 6.92, 7.239], [9.789, 1.638, 8.545], [0.836, 6.633, 6.498], [2.462, 2.042, 19.032], [7.237, 9.408, 6.993], [0.369, 2.266, 12.655], [10.292, 1.834, 10.076], [10.37, 10.231, 17.765], [3.229, 7.18, 5.425], [1.272, 0.677, 5.164], [7.911, 6.146, 11.65], [5.698, 5.522, 13.311], [6.101, 8.567, 9.258], [3.567, 8.389, 14.312], [3.89, 3.738, 11.836], [6.189, 5.34, 19.315], [10.202, 5.42, 23.875], [2.145, 5.425, 23.915], [7.714, 3.677, 22.107], [5.453, 7.193, 19.776], [0.997, 0.17, 23.495], [6.932, 2.144, 15.789], [10.24, 3.669, 21.918], [2.147, 8.919, 23.915], [7.469, 7.534, 13.772], [4.947, 5.431, 23.856], [4.125, 9.788, 18.735], [3.578, 8.924, 22.38], [10.22, 3.788, 19.851], [8.176, 5.808, 18.245], [5.918, 9.461, 19.761], [4.949, 1.931, 23.858], [9.462, 5.666, 16.475], [10.239, 7.171, 21.919], [4.988, 7.176, 21.898], [6.417, 2.369, 19.701], [1.266, 4.636, 16.718], [8.83, 5.427, 22.403], [5.092, 3.274, 17.719], [8.83, 1.927, 22.402], [0.998, 7.172, 23.497], [7.716, 7.179, 22.107], [6.238, 0.179, 23.49], [4.947, 8.929, 23.854], [3.732, 7.537, 16.346], [0.999, 3.671, 23.497], [2.459, 0.171, 22.097], [4.987, 3.674, 21.902], [0.973, 2.107, 19.736], [8.77, 5.205, 20.108], [5.179, 0.533, 17.541], [6.24, 3.678, 23.49], [9.777, 7.354, 18.122], [8.796, 9.557, 20.022], [7.387, 5.429, 23.919], [7.762, 0.625, 18.07], [2.462, 3.674, 22.1], [10.203, 8.928, 23.874], [0.187, 0.068, 19.891], [9.156, 3.452, 18.049], [2.149, 1.921, 23.914], [1.269, 0.589, 14.685], [6.24, 7.179, 23.487], [8.997, 1.755, 20.357], [0.912, 8.81, 20.171], [8.622, 8.956, 17.961], [7.097, 2.656, 17.79], [1.567, 8.753, 12.936], [3.579, 1.924, 22.383], [7.39, 1.93, 23.925], [7.712, 0.181, 22.108], [4.774, 3.83, 19.646], [7.387, 8.93, 23.92], [3.578, 5.426, 22.382], [7.191, 0.502, 19.979], [2.459, 7.174, 22.095], [8.83, 8.93, 22.401], [2.88, 3.665, 18.749], [4.605, 7.925, 18.116], [2.189, 1.981, 17.265], [4.986, 0.177, 21.901], [10.207, 1.921, 23.871], [10.238, 0.168, 21.915], [1.85, 7.087, 19.868], [3.184, 3.848, 16.68], [6.382, 9.799, 14.435], [3.095, 9.547, 16.737], [3.794, 5.714, 20.233], [5.185, 7.124, 11.286], [4.015, 5.684, 11.947], [3.554, 8.504, 20.276], [7.172, 4.543, 16.809], [2.286, 0.275, 18.935], [3.961, 2.722, 13.476], [7.261, 7.538, 18.646], [0.923, 5.313, 19.827], [8.056, 8.718, 16.101], [3.703, 1.925, 20.163], [6.534, 4.042, 14.934], [2.594, 6.144, 13.254], [10.07, 3.95, 16.419], [1.517, 0.179, 16.81], [0.632, 6.495, 16.885], [2.843, 10.144, 13.625], [5.714, 0.591, 15.692], [2.049, 7.216, 17.906], [5.664, 7.605, 15.742], [3.811, 5.639, 16.537]]}, "structure_after_r2SCAN": {"cell_angstrom": [10.5, 10.5, 29.0], "elements": "Si O O O O O Si O O O O O Si Si O Si O O O Si O O O Si O Si Si Si O O Si Si O Si Si Si O O O Si Si O Si O O Si O O O O O Si O Si O O O O Si O Si O Si O O O O O O O O O O O O O O O Hf Hf O O O O O Hf Hf Hf Hf O O O O O O O Hf O Hf Hf O Hf O Hf Hf O O O O O Hf O O O O O O Hf O O O Hf O O Hf Hf O Hf O O Hf O Hf Hf O Hf O O O O O O Hf Hf O O O O Sn O O O Sn O O O O Sn O Ga Sn Ga Sn Sn O O O", "tags": "11011111001111111000010010000111011000100000100000101010101000101110011111122212122121211121221121222221222111211212211212111112221221221112221111111111111111111111111", "positions_angstrom": [[9.807, 2.705, 11.422], [2.237, 3.357, 14.353], [5.498, 1.942, 7.645], [4.681, 9.862, 11.114], [8.377, 2.129, 11.954], [3.733, 1.469, 9.711], [2.565, 6.912, 9.244], [1.643, 7.74, 15.397], [8.62, 5.064, 6.545], [3.021, 6.167, 7.851], [3.448, 1.28, 12.258], [6.991, 4.083, 10.92], [4.882, 8.479, 10.283], [6.882, 2.736, 11.818], [10.239, 2.992, 15.256], [7.396, 6.378, 13.132], [3.516, 8.217, 9.489], [2.45, 4.68, 5.642], [6.457, 4.384, 7.874], [3.416, 8.642, 6.106], [3.221, 0.674, 7.285], [8.24, 5.714, 9.13], [1.993, 8.897, 6.902], [6.089, 3.212, 6.822], [9.586, 4.272, 11.018], [8.752, 9.887, 7.167], [2.376, 6.126, 6.336], [6.188, 8.374, 7.657], [5.011, 3.895, 5.819], [4.674, 3.932, 15.129], [0.848, 2.534, 14.204], [4.491, 0.939, 11.007], [9.232, 0.253, 5.867], [8.236, 5.124, 10.634], [2.231, 7.867, 13.893], [0.744, 7.982, 7.428], [3.233, 3.182, 7.637], [9.786, 8.64, 7.339], [1.072, 7.52, 8.956], [7.53, 5.58, 7.661], [8.826, 3.444, 6.446], [0.48, 1.343, 7.485], [0.002, 1.269, 5.925], [3.533, 9.895, 5.075], [2.724, 5.96, 10.501], [3.462, 3.5, 6.038], [7.404, 2.807, 5.975], [4.726, 8.61, 7.039], [8.807, 0.345, 8.486], [3.287, 2.171, 5.131], [6.194, 2.939, 13.292], [3.953, 1.818, 8.186], [8.157, 5.171, 13.957], [2.821, 0.724, 5.678], [4.146, 1.251, 14.675], [9.991, 2.781, 5.518], [5.907, 1.662, 11.111], [9.069, 2.975, 7.988], [7.031, 8.753, 14.986], [6.768, 6.92, 7.239], [9.789, 1.638, 8.545], [0.836, 6.633, 6.498], [2.661, 2.553, 19.044], [7.237, 9.408, 6.993], [0.374, 2.462, 12.649], [10.268, 1.899, 10.082], [10.539, 10.737, 17.776], [3.229, 7.18, 5.425], [1.272, 0.677, 5.164], [8.007, 6.378, 11.634], [5.828, 5.831, 13.376], [6.114, 8.618, 9.246], [3.67, 8.71, 14.285], [4.0, 3.99, 11.877], [6.367, 5.849, 19.261], [10.466, 5.965, 23.871], [2.409, 5.97, 23.91], [7.978, 4.222, 22.102], [5.65, 7.725, 19.761], [1.261, 0.715, 23.491], [7.081, 2.532, 15.755], [10.504, 4.214, 21.914], [2.411, 9.464, 23.91], [7.639, 7.832, 13.795], [5.211, 5.976, 23.852], [4.335, 10.279, 18.697], [3.842, 9.469, 22.376], [10.387, 4.282, 19.83], [8.31, 6.279, 18.219], [6.124, 9.994, 19.72], [5.213, 2.476, 23.854], [9.592, 6.117, 16.484], [10.503, 7.716, 21.914], [5.252, 7.721, 21.893], [6.619, 2.871, 19.687], [1.4, 5.079, 16.682], [9.094, 5.972, 22.398], [5.252, 3.725, 17.721], [9.094, 2.472, 22.398], [1.262, 7.717, 23.492], [7.98, 7.724, 22.102], [6.502, 0.724, 23.486], [5.211, 9.474, 23.85], [3.864, 7.967, 16.35], [1.263, 4.216, 23.493], [2.723, 0.716, 22.092], [5.251, 4.22, 21.897], [1.179, 2.62, 19.748], [8.966, 5.722, 20.071], [5.375, 0.978, 17.445], [6.504, 4.223, 23.485], [9.929, 7.866, 18.061], [9.014, 10.078, 20.026], [7.651, 5.974, 23.915], [7.939, 1.1, 18.095], [2.726, 4.22, 22.095], [10.467, 9.472, 23.87], [0.408, 0.568, 19.887], [9.295, 3.93, 18.044], [2.413, 2.466, 23.91], [1.345, 0.952, 14.741], [6.504, 7.724, 23.482], [9.213, 2.299, 20.357], [1.144, 9.317, 20.145], [8.766, 9.463, 17.957], [7.24, 3.094, 17.747], [1.616, 9.088, 12.981], [3.843, 2.469, 22.378], [7.654, 2.476, 23.92], [7.976, 0.726, 22.104], [4.97, 4.347, 19.623], [7.651, 9.475, 23.916], [3.842, 5.971, 22.378], [7.399, 1.026, 20.014], [2.723, 7.719, 22.091], [9.094, 9.475, 22.396], [3.063, 4.174, 18.755], [4.794, 8.42, 18.083], [2.336, 2.472, 17.274], [5.25, 0.722, 21.897], [10.471, 2.466, 23.866], [10.502, 0.712, 21.911], [2.058, 7.57, 19.881], [3.319, 4.311, 16.676], [6.532, 10.176, 14.295], [3.224, 9.99, 16.713], [4.0, 6.247, 20.232], [5.223, 7.334, 11.342], [4.049, 5.923, 11.997], [3.799, 9.023, 20.263], [7.304, 4.963, 16.753], [2.506, 0.787, 18.931], [4.045, 2.973, 13.501], [7.448, 8.039, 18.67], [1.102, 5.815, 19.817], [8.125, 9.23, 16.097], [3.915, 2.444, 20.163], [6.608, 4.412, 14.911], [2.655, 6.459, 13.295], [10.191, 4.401, 16.391], [1.69, 0.664, 16.834], [0.767, 6.948, 16.914], [2.885, 10.463, 13.692], [5.914, 0.951, 15.596], [2.217, 7.663, 17.918], [5.79, 8.057, 15.707], [3.997, 6.078, 16.574]]}, "run_times": ["melt and quench of 2 cells with the learned potential PET-MAD, 64 runs (167 atoms): 2,105 to 6,058 s each on 4 vCPUs (AMD EPYC, Intel Xeon).", "r²SCAN relaxation, 128 runs (167 atoms): 113 to 1,350 s each on 16 vCPUs (AMD EPYC, Intel Xeon).", "HSE06 single point, 4 runs (167 atoms): 551 to 1,048 s each on 16 vCPUs (Intel Xeon)."]}